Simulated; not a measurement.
{"material": "amorphous Si₄₅H₂₈N₂₇ at 1.981 g/cm³", "nominal_atomic_percent": {"H": 28.0, "N": 27.0, "Si": 45.0}, "how_its_cells_were_made": "Learned potentials (NEPs) cooled 6 melts of about 124 atoms (starting temperature 3100 to 3500 K) at 6.7 to 31 K/ps, at the stated density. Of several coolings of each, the amorphous one of lowest energy was annealed by the learned potential PET-MAD. The amorphous ones were 6 from NEP89. VASP, in r²SCAN+rVV10 without spin, then relaxed each glass's atoms at 0 K. Springs hindered gas molecules from forming while it was hot. The density is an input. So fast a quench leaves far more dangling bonds than a real film has, and the composition may really crystallise or unmix.", "cell": "Number 3 of 5. One cell's values scatter about the glass's.", "atoms_in_the_cell": {"H": 35, "N": 33, "Si": 56}, "structure": {"method": "A learned potential's quench, last relaxed in r²SCAN+rVV10 by our DFT code.", "cubic_cell_side_angstrom": 12.017, "positions_angstrom": {"H": [[0.26, 1.74, 2.16], [0.99, 6.66, 4.98], [9.49, 7.24, 5.14], [8.33, 11.63, 6.79], [0.98, 0.73, 9.35], [9.55, 9.01, 9.26], [8.92, 6.57, 7.37], [7.63, 4.48, 10.49], [2.39, 10.43, 9.19], [1.25, 0.71, 6.6], [7.26, 2.35, 1.72], [7.42, 7.22, 10.06], [0.04, 6.48, 3.01], [11.6, 3.84, 6.31], [2.2, 7.95, 8.72], [11.99, 3.3, 0.02], [11.78, 9.08, 4.09], [11.37, 7.07, 7.06], [10.14, 7.1, 1.89], [1.87, 5.43, 7.25], [10.4, 0.73, 3.21], [9.32, 3.44, 1.33], [8.23, 2.09, 5.32], [10.97, 0.19, 6.13], [8.9, 5.74, 2.77], [7.67, 10.21, 9.1], [4.55, 1.79, 0.59], [9.41, 3.28, 9.08], [10.8, 3.35, 4.13], [11.88, 3.33, 8.15], [8.95, 11.05, 4.56], [9.15, 3.42, 7.04], [9.82, 11.88, 7.94], [2.89, 4.3, 7.88], [7.81, 1.54, 3.0]], "N": [[0.2, 7.62, 7.19], [7.94, 6.21, 0.39], [2.23, 5.04, 8.11], [0.4, 11.99, 9.69], [2.03, 4.31, 10.83], [0.31, 5.84, 0.48], [7.04, 1.54, 2.33], [10.46, 10.79, 11.04], [7.76, 1.56, 10.6], [10.52, 7.81, 11.39], [1.8, 10.27, 11.68], [11.99, 3.57, 9.14], [11.68, 11.28, 1.48], [5.38, 7.1, 11.7], [7.17, 9.13, 11.91], [4.73, 10.03, 10.58], [10.19, 4.91, 10.91], [6.22, 11.94, 0.01], [8.99, 0.36, 0.83], [0.21, 8.54, 1.45], [9.51, 9.57, 1.37], [7.26, 10.96, 9.65], [8.67, 3.3, 0.55], [7.14, 10.68, 2.23], [2.14, 10.39, 2.46], [0.69, 0.0, 4.12], [10.5, 1.8, 10.91], [9.6, 0.34, 8.81], [0.31, 6.32, 9.71], [0.14, 9.18, 9.6], [7.3, 7.89, 2.49], [2.92, 10.47, 5.25], [0.59, 9.24, 4.66]], "Si": [[11.78, 0.46, 2.72], [3.76, 1.44, 1.85], [4.12, 11.43, 6.17], [7.34, 0.06, 1.31], [8.57, 4.79, 11.58], [6.98, 8.86, 5.9], [5.59, 10.51, 3.12], [0.95, 10.1, 1.22], [4.18, 1.63, 7.19], [6.1, 1.56, 11.22], [5.46, 2.08, 3.43], [3.85, 3.14, 5.25], [0.79, 6.9, 1.8], [0.18, 0.84, 5.57], [1.08, 4.25, 0.29], [10.13, 11.05, 0.7], [7.9, 0.53, 9.21], [3.55, 9.96, 11.91], [7.82, 11.04, 5.53], [10.78, 0.26, 10.08], [6.11, 8.35, 3.75], [3.08, 6.59, 2.18], [2.35, 3.29, 2.07], [4.49, 8.79, 9.37], [6.01, 4.6, 3.1], [7.63, 6.19, 2.13], [4.72, 2.45, 9.52], [11.3, 6.26, 11.12], [4.85, 5.23, 5.23], [6.38, 10.49, 11.05], [10.59, 9.2, 10.31], [10.56, 8.25, 1.06], [1.93, 4.04, 4.22], [8.33, 6.93, 6.04], [3.78, 4.37, 10.9], [1.05, 7.95, 5.72], [11.96, 3.12, 5.05], [10.54, 3.38, 10.02], [7.8, 9.27, 1.51], [4.26, 6.66, 10.4], [5.86, 0.09, 4.78], [3.67, 11.1, 1.89], [3.24, 8.76, 5.75], [3.9, 7.74, 0.38], [1.6, 10.55, 4.13], [1.18, 10.49, 10.06], [0.73, 7.76, 8.82], [5.0, 9.41, 7.16], [6.43, 1.93, 7.89], [7.03, 7.42, 11.48], [7.11, 5.02, 5.36], [9.01, 1.76, 11.76], [4.14, 7.21, 4.17], [1.15, 4.8, 9.41], [7.86, 3.07, 6.39], [4.14, 4.62, 1.39]]}}, "density": {"method": "It's an input.", "g_per_cm3": 1.98}, "pressure": {"method": "The static pressure at that density, in r²SCAN+rVV10 by our DFT code.", "known_error": "It was within 1.5 GPa of VASP's in 19 films. It depends on the quench, and isn't a prediction of a deposited film's stress.", "gpa": -2.1}, "thermal_conductivity": {"method": "Calculated by the harmonic theory of Allen and Feldman, in r²SCAN+rVV10 without spin, by our plane-wave PAW DFT code. That relaxed the cell's atoms again at its volume, to 0.003 eV/Å, and found its force constants by perturbation theory, at 500 eV and the k-point (¼, ¼, ¼). They were interpolated to 4×4×4 wavevectors. The long-ranged forces of the Born charges are left out in this cell, where the filled and empty levels at that k-point, which may be a defect's, lie within 0.5 eV, and the levels there are smeared by 0.05 eV. A mode's diffusivity sums its couplings to the others by the heat flux, and we gave that sum's delta function a Gaussian's standard deviation of 1.3 meV, which is four spacings of the lower half of the modes. The modes have Bose–Einstein statistics, and the structure is frozen at every temperature. Anharmonicity, the long free paths of sound waves, any electrons' heat and a film's interfaces are left out.", "known_error": "It failed its check, and can read far too low. For 17 films of silicon nitride, silicon and carbon at room temperature, it gave a median 0.7 of the measured value, and 0.4 to 1.0 for eight in ten. It told them apart no better than one constant does. Hydrogenated silicon came out at a third of the measured value, and a bulk diamond-like carbon at under a tenth. Three carbon films read 0.8 to 1.5 at room temperature, and 0.4 to 0.9 at 100 K.", "at_300_k_w_per_m_k": 0.532, "along_x_y_and_z_at_300_k_w_per_m_k": [0.472, 0.713, 0.413], "by_temperature_w_per_m_k": {"100 K": 0.278, "150 K": 0.383, "200 K": 0.453, "250 K": 0.5, "300 K": 0.532, "400 K": 0.573, "500 K": 0.597, "600 K": 0.611}}, "notes_on_the_results": {"remarks": ["One melt gave no relaxation. The relaxation stalled."]}, "run_times": ["r²SCAN+rVV10 relaxation, perturbation theory and Allen–Feldman sums in our DFT code (124 atoms): 1,717 s on 16 vCPUs (AMD EPYC)."]}